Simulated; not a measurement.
{"reaction": "AgCl(C2H4) → AgCl + C2H4", "what": "Loss of C2H4 from chloro(ethylene)silver as a neutral molecule, in the gas", "ligands": {"C2H4": "ethylene"}, "about": "Each species is calculated as one uncharged molecule in vacuum, in its lowest form found, whatever its form in a real solid, liquid or vapour. Molecules are chosen to fill series, and some have never been made.", "series": ["Loss of C2H4 from MCl(C2H4) as a neutral molecule, in the gas", "Loss of L from AgClL as a neutral molecule, in the gas"], "method": {"program": "The DFT code, in Gaussian basis sets, with all electrons and scalar relativity (X2C).", "structures": "Shapes, conformers and spins were searched with the learned potential OrbMol-v2. The lowest few of each spin were then relaxed in PBE0-D3(BJ), which also gave the harmonic vibrations. That used x2c-TZVPPall on C and H, and the energies' basis on other atoms.", "energies": "Single points on those structures, each with a search for lower electronic states, in x2c-TZVPPall (quadruple zeta from K on) with added diffuse functions, and with no counterpoise correction. Open shells are unrestricted, and so is a singlet where that lowers it. Each species has the spin that is lowest in ωB97M-V, which is the main method. ωB97M(2) is a double hybrid. Its second-order term can fail badly for a partly filled d shell, above all in the first row.", "CCSD(T)": "On restricted Hartree–Fock orbitals, in x2c-TZVPPall, plus MP2's change on going to x2c-QZVPPall with added diffuse functions. Hf to Hg instead have cc-pwCVTZ-PP and cc-pwCVQZ-PP, with core potentials. The valence is correlated, with any shells just under it, and the rest is frozen. It isn't extrapolated to a complete basis.", "thermal_terms": "An ideal gas at 1 bar, of rigid rotors with PBE0-D3(BJ)'s unscaled harmonic vibrations. The entropy of modes under about 100 cm⁻¹ is damped by Grimme's formula. Only one conformer counts, so entropies and free energies of floppy molecules are rough. All the methods share these terms, and the spin–orbit shift.", "charges_and_bond_orders": "Intrinsic charges and spin populations come from the DFT code's own form of intrinsic atomic orbitals, and bond orders are Wiberg–Mayer indices in similar orbitals.", "spin_orbit_coupling": "Its shift is that of self-consistent two-component PBE0, in a triple-zeta basis with spin–orbit core potentials on heavy atoms. A light degenerate radical has its first-order lowering instead, and a free F, Cl or Br atom has its hydride's shift plus that lowering (an atom's from the DFT code's built-in PBE atom)."}, "check_against_measurements": "This reaction counts as unchecked, as the check had too few cases like it. On 25 measured binding enthalpies of neutral ligands (mostly CO on transition metals, and amines and ethers on group 13), ωB97M-V is off by a mean of 13 kJ/mol (12%), and misses the marks that were set beforehand.", "check_of_the_search": "Of 139 random reactions that were searched again, with 2.5 times the effort and other random starts, 0 of 263 species and 2 of 32 saddles came out over 4 kJ/mol lower. The largest fall in a barrier was 41 kJ/mol (13%). The reaction enthalpies moved by a mean of 0.1 kJ/mol (0.04%). That leaves out 1 whose repeat hadn't ended.", "products_less_reactants": {"enthalpy_at_298_K_kJ_per_mol": {"ωB97M-V": 102.9, "PBE0-D3(BJ)": 114.1, "r²SCAN-D4": 130.9, "ωB97M(2)": 116.5, "CCSD(T)": 116.1}, "agreement": "The 5 values agree on its sign. They span 28 kJ/mol, or 27% of ωB97M-V's.", "its_parts_kJ_per_mol": {"ωB97M-V electronic energy": 107.4, "spin–orbit shift": 0.6, "PBE0-D3(BJ) zero-point energy": -6.8, "heating to 298 K": 1.8}, "PBE0-D3(BJ)_entropy_at_298_K_J_per_mol_K": 139, "ωB97M-V_Gibbs_energy_at_1_bar_kJ_per_mol": {"298 K": 62, "500 K": 32, "700 K": 4}, "D3(BJ)_dispersion's_part_of_PBE0's_value_kJ_per_mol": 6.7}, "the_broken_bond_in_PBE0-D3(BJ)": {"ligand": "C2H4", "binds": "by 2 of its 2 possible donor atoms", "distances_Å": {"Ag–C": [2.251, 2.252]}, "sum_of_those_bonds'_orders": 0.51, "ligand's_intrinsic_charge_e": 0.02, "ligand's_Bader_charge_e": 0.13, "electronic_energy_to_part_the_unrelaxed_fragments_kJ_per_mol": 127, "their_relaxation_afterwards_kJ_per_mol": {"the rest": 0, "the ligand": -7}}, "ceilings_on_the_rate": {"method": "A rough ceiling, as no path was searched: the equilibrium constant, times the rate at which the two products would rejoin if every collision of hard spheres 5 Å across did so, and at most kT/h. A barrier to rejoining, a change of spin or the need to line up makes the real rate lower, perhaps by powers of ten. It's the forward rate alone, in the high-pressure limit, so a small molecule at a reactor's pressure can be far slower, and a surface far faster. The rates aren't checked against measurements, and an error of 10 kJ/mol changes one 8-fold at 300 °C. The methods share their entropies, whose error can be tenfold too, and isn't in the spread.", "200 °C": {"log10_of_the_rate_per_s": {"ωB97M-V": 5.9, "PBE0-D3(BJ)": 4.6, "r²SCAN-D4": 2.8, "ωB97M(2)": 4.4, "CCSD(T)": 4.4}, "spread_across_methods_in_powers_of_ten": 3.1, "in_ωB97M-V": {"set_by": "the products' parting", "ΔH_kJ_per_mol": 101, "log10_of_the_prefactor_of_exp(−ΔH/RT)_per_s": 17.1}}, "300 °C": {"log10_of_the_rate_per_s": {"ωB97M-V": 7.9, "PBE0-D3(BJ)": 6.8, "r²SCAN-D4": 5.3, "ωB97M(2)": 6.6, "CCSD(T)": 6.6}, "spread_across_methods_in_powers_of_ten": 2.6, "in_ωB97M-V": {"set_by": "the products' parting", "ΔH_kJ_per_mol": 100, "log10_of_the_prefactor_of_exp(−ΔH/RT)_per_s": 17.0}}, "400 °C": {"log10_of_the_rate_per_s": {"ωB97M-V": 9.2, "PBE0-D3(BJ)": 8.3, "r²SCAN-D4": 7.0, "ωB97M(2)": 8.2, "CCSD(T)": 8.2}, "spread_across_methods_in_powers_of_ten": 2.2, "in_ωB97M-V": {"set_by": "the products' parting", "ΔH_kJ_per_mol": 99, "log10_of_the_prefactor_of_exp(−ΔH/RT)_per_s": 16.9}}}, "species": [{"species": "AgCl(C2H4)", "name": "chloro(ethylene)silver", "formula": "C2H4AgCl", "spin": "singlet", "starts_relaxed": {"by the learned potential": 40, "by DFT, until clearly higher": 3}, "in_PBE0-D3(BJ)": {"bonds_to_the_centre": [{"ligand": "Cl", "count": 1, "distances_Å": {"Ag–Cl": 2.275}, "bond_order": 0.55, "relaxed_force_constant_N_per_m": 189, "ligand's_intrinsic_charge_e": -0.66}, {"ligand": "C2H4", "count": 1, "binds": "by 2 of its 2 possible donor atoms", "distances_Å": {"Ag–C": [2.251, 2.252]}, "sum_of_those_bonds'_orders": 0.51, "ligand's_intrinsic_charge_e": 0.02}], "angles_degrees": {"C2H4–Ag–Cl": [180]}, "centre's_charge_e": {"intrinsic": 0.64, "Bader": 0.48}, "dipole_moment_D": 7.18, "highest_filled_level_eV": -7.24, "orbital_gap_eV": 5.26, "zero_point_energy_kJ_per_mol": 143.0, "entropy_at_298_K_J_per_mol_K": 327, "strongest_harmonic_infrared_bands_[cm⁻¹,km/mol]": [[268, 23], [363, 15], [1003, 34], [1338, 2], [1467, 12]], "atoms_Å": "Ag 0.000 0.000 0.000; Cl -0.819 -1.455 1.545; C 0.456 1.883 -1.146; C 1.094 0.862 -1.769; H -0.521 2.220 -1.472; H 0.965 2.500 -0.413; H 2.131 0.631 -1.555; H 0.646 0.351 -2.614"}}, {"species": "AgCl", "name": "silver monochloride", "formula": "AgCl", "spin": "singlet", "spins_tried": ["singlet", "triplet"], "starts_relaxed": {"by the learned potential": 14, "by DFT, until clearly higher": 2}, "in_PBE0-D3(BJ)": {"bonds_to_the_centre": [{"ligand": "Cl", "count": 1, "distances_Å": {"Ag–Cl": 2.289}, "bond_order": 0.68, "relaxed_force_constant_N_per_m": 175, "ligand's_intrinsic_charge_e": -0.62}], "centre's_charge_e": {"intrinsic": 0.62, "Bader": 0.56}, "dipole_moment_D": 5.67, "highest_filled_level_eV": -7.58, "orbital_gap_eV": 4.43, "zero_point_energy_kJ_per_mol": 2.0, "entropy_at_298_K_J_per_mol_K": 246, "strongest_harmonic_infrared_bands_[cm⁻¹,km/mol]": [[333, 19]], "atoms_Å": "Ag 0.000 0.000 0.000; Cl 0.054 0.846 2.126"}}, {"species": "C2H4", "name": "ethylene", "formula": "C2H4", "smiles": "C=C", "spin": "singlet"}], "run_times": ["search over shapes, conformers and spins, with the learned potential OrbMol-v2, 3 runs (2 to 8 atoms): 14 to 26 s each on 4 vCPUs (AMD EPYC, Intel Xeon).", "PBE0-D3(BJ) relaxations and vibrations, in the DFT code, 3 runs (2 to 8 atoms): 10 to 247 s each on 4 vCPUs (AMD EPYC).", "single points in four functionals, with PBE0's charges and bond orders, in the DFT code, 3 runs (2 to 8 atoms): 17 to 99 s each on 4 vCPUs (AMD EPYC).", "PBE0 single points without and with spin–orbit coupling, in the DFT code, 3 runs (2 to 8 atoms): 3 to 12 s each on 4 vCPUs (AMD EPYC).", "CCSD(T) in a triple-zeta basis, and MP2 in a quadruple-zeta one, in the DFT code (8 atoms): 46 s on 8 vCPUs (AMD EPYC).", "CCSD(T) in a triple-zeta basis, and MP2 in a quadruple-zeta one, in the DFT code, 2 runs (2 to 6 atoms): 5 to 10 s each on 4 vCPUs (AMD EPYC).", "PBE0-D3(BJ) single points of the two unrelaxed fragments, in the DFT code (2 atoms): 13 s on 4 vCPUs (AMD EPYC)."]}